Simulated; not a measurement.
{"formula": "Ba2Pd2Cu", "space_group": "C2/c", "property": "relaxed structure and formation energy", "method": {"name": "r²SCAN", "program": "dft", "known_error": "On alloys and other crystals with few anions or none in our tests, it missed measured formation enthalpies by 0.05 eV per atom and volumes by 1.5% on average. Its competing phases and elements may have used any of our builds. Put on one zero, their energies agreed within 0.13 meV per atom in nine of ten, but about one magnetic run in fifty ended in another state."}, "notes": ["A learned potential took the relaxation's first steps, and DFT finished it. No distortion of lower symmetry was looked for, except any that an order of spins or orbitals brings, so the crystal may be unstable against one.", "The hull is built from a list of measured and predicted phases of these elements, in the same method. Most of those were relaxed by a learned potential and then loosely by DFT, which in a few left the potential's cell as it was.", "In our tests the cohesive energies of 22 transition metals missed by 0.4 eV per atom on average, and a compound carries its elements' errors in proportion.", "The states at the Fermi level are averaged over about 0.1 eV.", "The formation energy is relative to bcc Ba, fcc Pd (ferromagnetic in r²SCAN, unlike the real metal; the moments lower that metal by about 10 meV per Pd atom) and fcc Cu.", "Our list of phases has no other structure of this formula, so none was compared."], "structure": {"cell": {"a": 10.014, "b": 6.063, "c": 8.613, "beta": 103}, "sites": [["Ba", "8f", 0.1529, 0.1312, 0.1551], ["Pd", "8f", 0.1215, 0.3762, 0.5045], ["Cu", "4e", 0, 0.6134, 0.25]], "relaxed_in": "r²SCAN", "before_relaxation": {"source": "a calculated one from the Alexandria database", "space_group": "C2/c", "cell": {"a": 10.233, "b": 6.133, "c": 8.678, "beta": 102.76}, "sites": [["Ba", "8f", 0.1529, 0.1309, 0.1549], ["Pd", "8f", 0.1219, 0.3758, 0.5046], ["Cu", "4e", 0, 0.6129, 0.25]]}}, "values": {"formation_energy_eV_per_atom": -0.416, "energy_above_hull_meV_per_atom": 55, "cohesive_energy_eV_per_atom": 3.65, "band_gap_eV": 0.0, "states_at_fermi_level_per_eV_per_atom": 0.38, "unenhanced_sommerfeld_coefficient_mJ_per_K2_per_mol_of_atoms": 0.9, "density_g_per_cm3": 7.18, "volume_Å3_per_atom": 25.47, "magnetic_order": "none", "dimensions_of_bonding": 3, "is_polar": false, "nearest_neighbours_Å": {"Pd–Cu": 2.67, "Ba–Pd": 3.15}, "neighbours": {"Ba": "6 Pd at 3.15 to 3.43 Å, 4 Cu at 3.39 to 3.81 Å and 5 Ba (2 at 3.77, 1 at 3.78 and 2 at 3.92 Å)", "Pd": "2 Cu at 2.67 Å, 2 Pd at 2.84 and 3.01 Å and 6 Ba at 3.15 to 3.43 Å", "Cu": "4 Pd at 2.67 Å and 8 Ba at 3.39 to 3.81 Å [icosahedron]"}, "lowest_mixture_of_other_formulas": [{"formula": "BaPd", "space_group": "P6_3/mmc", "share_of_atoms": 0.8, "formation_energy_eV_per_atom": -0.589, "structure_is_from": "the Materials Project"}, {"formula": "Cu", "share_of_atoms": 0.2}], "energy_above_that_mixture_meV_per_atom": 55}, "notes_on_the_results": {"notes": ["No lower state came from starting with parallel spins."]}, "run_times": {"relaxation_and_ground_state": ["The learned potential PET-MAD, first guess at the structure, which DFT may not use (10 atoms): 12 s on 4 vCPUs (AMD EPYC).", "r²SCAN single point, 2 runs (10 atoms): 26 s (48 k-points, spin-polarised) and 26 s (147 k-points, light settings) on 4 vCPUs (Intel Xeon).", "r²SCAN single point, 3 runs (10 atoms): from 10 s (147 k-points, spin-polarised, light settings) to 20 s (384 k-points) on 16 vCPUs (Intel Xeon), summing to 46 s.", "r²SCAN relaxation (10 atoms, 180 k-points, 5 steps): 22 s on 16 vCPUs (Intel Xeon).", "r²SCAN single point with band energies (10 atoms, 192 k-points, bands at 252 k-points): 22 s on 16 vCPUs (Intel Xeon).", "Together these used 28 vCPU-minutes."]}}